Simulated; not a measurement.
{"formula": "MgB2", "space_group": "P6/mmm", "property": "the elastic constants, and the bulk, shear and Young's moduli", "method": {"name": "small strains, starting from the crystal as relaxed in vdW-DF-cx", "program": "VASP 6.6.1", "run_in": "vdW-DF-cx", "as_run": ["VASP strained the relaxed crystal, in vdW-DF-cx."], "in_general": "The cell is strained slightly along each independent direction, its atoms are relaxed, and the elastic constants are read from the stresses, in the ground state's own method and magnetic order. The moduli are Hill's means for a dense polycrystal at 0 K. They say how a perfect crystal gives at first, and nothing of when it yields or breaks. Our DFT code, VASP or ABINIT gives the forces and stresses, and our own scripts fit the constants to them. Outside our DFT code they also relax the atoms, and they correct VASP's stress for its cutoff."}, "notes": ["VASP strained the relaxed crystal, in vdW-DF-cx."], "structure": {"cell": {"a": 3.081, "c": 3.51}, "sites": [["Mg", "1a", 0, 0, 0], ["B", "2d", "1/3", "2/3", 0.5]], "relaxed_in": "vdW-DF-cx", "starting_structure": "a measured one from the Crystallography Open Database"}, "values": {"bulk_modulus_in_GPa": 146, "shear_modulus_in_GPa": 120, "Young's_modulus_in_GPa": 283}, "notes_on_the_results": {"notes": ["Elastic constants in GPa (atoms relaxed under strains of about 2%, x along a and y in the plane of a and b): C₁₁ = 420, C₁₂ = 55.2, C₁₃ = 35.8, C₃₃ = 260, C₄₄ = 73.3.", "A polycrystal, by Hill's mean: bulk modulus 146 GPa, shear modulus 120 GPa, Young's modulus 283 GPa, Poisson's ratio 0.18."]}, "run_times": {"this_calculation": ["The learned potential PET-OMat, finite-difference Hessian to precondition DFT's relaxation, 4 runs (3 atoms): 1 to 8 s each on 4 vCPUs (AMD EPYC), summing to 17 s.", "VASP, vdW-DF-cx relaxation in a fixed cell for the elastic constants, 4 runs (3 atoms, 12,096 k-points): from 41 s (1 step) to 4.8 min (3 steps) on 16 vCPUs, summing to 11 min.", "Together these used 2.9 vCPU-hours."]}}